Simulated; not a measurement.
{"formula": "FeBr2", "space_group": "C2/m", "property": "refractive index and optical absorption", "method": {"name": "r²SCAN+U+rVV10 by independent particles, moved to HSE06's gap, without excitons, local fields, phonons or spin–orbit coupling", "program": "dft", "known_error": "We have no test on magnets, and in our tests on 54 other crystals with direct gaps over 1.2 eV, it missed the refractive index measured below the gap by 3% on average."}, "notes": ["In a magnet one shift for all transitions is crude, and those within an ion's own shell, which colour many such crystals, are missing. Local fields would lower the index and the absorption most for light polarised perpendicular to its layers. In our tests on four layered semiconductors, that index less the one within the layers was 0.2 to 0.6 too high, so a large birefringence may be half the real one, and a small one many times too small or of the wrong sign.", "The onsets share the error of HSE06's gap. In our tests on 44 magnetic insulators of 3d metals, HSE06 missed the measured gap, mostly an edge of absorption, by 0.7 eV on average, and was usually too wide.", "The remaining notes are on the crystal's structure and ground state.", "In our tests on five chlorides and bromides, the gap in r²SCAN with a U was up to 1.5 eV too narrow.", "r²SCAN+U+rVV10 can choose the wrong magnetic order, or give one to a crystal that really has none.", "With a U, an order of the d orbitals can distort a crystal far more than it really does."], "values": {"refractive_index_at_long_wavelengths": 2.02, "electronic_permittivity": 4.08, "refractive_index_at_589_nm": 2.08, "refractive_index_at_589_nm_by_polarisation": {"at 9° from c": 2.02, "nearly perpendicular to the bc plane": 2.09, "along b": 2.13}, "birefringence_at_long_wavelengths": 0.092, "birefringence_at_589_nm": 0.11, "abbe_number": 22, "onset_of_direct_absorption_at_1_per_μm_eV": 3.31, "onset_above_band_gap_eV": 0.15, "onset_of_direct_absorption_at_10_per_μm_eV": 4.32, "direct_absorption_at_589_nm_per_μm": 0, "efficiency_of_an_ideal_solar_cell_0.5_μm_thick_by_direct_absorption_percent": 1.9}, "structure": {"cell": {"a": 6.598, "b": 3.729, "c": 6.219, "beta": 90.11}, "sites": [["Fe", "2a", 0, 0, 0], ["Br", "4i", 0.3339, 0, 0.7597]], "relaxed_in": "r²SCAN+U+rVV10 (U = 2.5 eV on Fe)", "starting_structure": "a measured one from the Crystallography Open Database"}, "ground_state": {"method": "r²SCAN+U+rVV10", "program": "dft", "energy_above_hull_meV_per_atom": 0, "magnetic_order": "antiferromagnetic"}, "notes_on_the_results": {"notes": ["Every transition is moved up by 0.55 eV, which makes the least direct gap 3.25 eV, as in HSE06. The band gap in HSE06 is 3.16 eV, and without phonons nothing is absorbed between the two.", "The transition across r²SCAN+U+rVV10's least direct gap is forbidden or nearly so: its Kane energy 2|p|²/m is under 0.01 eV. The first transition at that point whose mean Kane energy is 1 eV or more lies 1.60 eV higher.", "Some polarisation reaches 1 per μm at 3.27 eV, and each has done so by 3.80 eV. But they don't all reach it at once until 3.97 eV.", "Up to 10 eV, the mean ε₂, smoothed, has peaks of 6.8 at 7.7 eV and 6.5 at 9.4 eV.", "Sunlight (AM1.5G) offers 1.2 mA/cm² above the band gap of 3.16 eV, of which a film 500 nm thick on a mirror, with no reflection at its front, absorbs 0.7 by direct transitions. With only the radiative loss of a perfect absorber with that gap, a film's efficiency would be 1.9%.", "The remaining notes are on the crystal's structure and ground state.", "The crystal's relaxation began in space group P-3m1 with 3 atoms in the primitive cell, and didn't keep that symmetry."]}, "run_times": {"this_property": ["HSE06 single point with band energies (6 atoms, 60 k-points, bands at 5 k-points, spin-polarised): 24 s on 16 vCPUs (AMD EPYC).", "r²SCAN+U+rVV10 single point with independent-particle optics, 2 runs (6 atoms, 240 k-points, spin-polarised): 16 s (1 k-point for the optics, 23 empty bands) and 95 s (39 empty bands) on 16 vCPUs (AMD EPYC).", "Together these used 36 vCPU-minutes."]}}